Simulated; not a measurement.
{"formula": "Ta5AlB2", "space_group": "I4/mcm", "property": "plasma frequency and Fermi velocity", "method": {"name": "r²SCAN", "program": "The DFT code and BoltzTraP2 26.3.1", "known_error": "In our tests on 28 metals, its plasma frequencies missed the measured ones by 13% in the median and were mostly too high, most of all in the magnets Fe and FeSn, at 1.7 and 2.6 times the measured."}, "notes": ["BoltzTraP2 interpolated the bands from 1590 irreducible k-points. The sums over the Fermi surface are at 300 K, without spin–orbit coupling. The plasma frequency is Drude's, unscreened. All electrons are taken to have one mean free path λ, which isn't calculated. Correlations that make electrons heavier are left out."], "values": {"plasma_frequency_eV": 3.0, "rms_fermi_velocity_1e5_m_per_s": 3.56, "resistivity_times_mean_free_path_1e-16_ohm_m2": 20.3, "lowest_plasma_frequency_eV": 2.74, "highest_plasma_frequency_eV": 3.13, "resistivity_times_mean_free_path_along_best_axis_1e-16_ohm_m2": 19.2, "resistivity_times_mean_free_path_along_worst_axis_1e-16_ohm_m2": 22.9}, "structure": {"cell": {"a": 6.27, "c": 11.715}, "sites": [["Ta", "4c", 0, 0, 0], ["Ta", "16l", 0.1683, 0.6683, 0.1351], ["Al", "4a", 0, 0, 0.25], ["B", "8h", 0.3809, 0.8809, 0]], "relaxed_in": "r²SCAN", "starting_structure": "a calculated one from the Alexandria database"}, "ground_state": {"method": "r²SCAN", "program": "dft", "energy_above_hull_meV_per_atom": 42, "magnetic_order": "none"}, "notes_on_the_results": {"notes": ["The plasma frequency is 3.13 eV in the ab plane and 2.74 along c, with a root mean square of 3.00. On their own k-mesh, these sums have 0.39 states per eV and atom at the Fermi level.", "The resistivity times λ is 19.2 × 10⁻¹⁶ Ω m² in the ab plane and 22.9 along c, with a harmonic mean of 20.3."]}, "run_times": {"this_property": ["r²SCAN single point with band energies, 8 runs (16 atoms, 200 k-points): from 9 s (bands at 46 k-points) to 31 s (bands at 795 k-points) on 16 vCPUs (AMD EPYC), summing to 2.8 min.", "BoltzTraP2, band interpolation and Boltzmann transport, 4 runs (16 atoms, 6 bands): from 3 s (46 irreducible k-points) to 23 s (1,590 irreducible k-points) on 4 vCPUs (AMD EPYC), summing to 33 s.", "Together these used 46 vCPU-minutes."]}}